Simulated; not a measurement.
{"formula": "C14H9CuN6S", "space_group": "Ama2", "property": "orbital make-up of the electronic states", "method": {"name": "r²SCAN+rVV10, with Löwdin's projections of the states", "program": "our DFT code", "known_error": "In our tests on 61 crystals, our DFT code and VASP agreed within 0.05 eV on a centre and 1 point on a share nine times in ten, but another choice of orbitals often changes a share by 10 to 60% of itself, and typically moves a centre by 0.1 eV, or by 0.3 for an early metal's d and 0.7 for a metal's p."}, "notes": ["Our DFT code projects the states on free atoms' orbitals, made orthogonal by Löwdin's method, and our own script averages over energy, so counts and shares are approximate.", "A shell's centre is the mean energy of the middle 80% of its filled states, over all its element's atoms, and its marks are the means around their 10% and 90% points. Its count includes its share of the bonds, so a formally empty shell has one too.", "What a shell has below the lowest energy that is counted, as in the 2s bands of N, O and F, is left out, so its count can be short.", "Energies are from the valence-band top, and states are counted down to −12 eV. A shell may have gaps between its marks, so its centre is a mean and needn't be a level. Weight in a distant band can pull a mark far out, and the centre too.", "The shares of the highest filled and the lowest empty state are means over any states that are degenerate with them. Those within 0.3 eV can differ, since a flatter band nearby can outweigh that state.", "The rest of the states lies in shells that aren't named, such as most elements' outer s, or in no orbital, as between the atoms. Most metals' empty p shells aren't projected on, so their neighbours' counts and shares take in part of that weight.", "The remaining notes are on the crystal's structure and ground state.", "r²SCAN+rVV10 puts Cu's and Ag's filled d levels too high, so such a compound's gap is typically 0.6 to 1.1 eV too narrow, and can close."], "structure": {"cell": {"a": 20.461, "b": 8.796, "c": 7.277}, "sites": [["Cu", "4b", 0.25, 0.0034, 0.0085], ["C", "4a", 0, 0, 0.149], ["C", "4b", 0.25, 0.1745, 0.6526], ["C", "8c", 0.0385, 0.4078, 0.3827], ["C", "8c", 0.083, 0.3053, 0.2838], ["C", "8c", 0.092, 0.3148, 0.0939], ["C", "8c", 0.1184, 0.1953, 0.3793], ["C", "8c", 0.1368, 0.2201, 0.0095], ["C", "8c", 0.1614, 0.1034, 0.2839], ["N", "4a", 0, 0, 0.7847], ["N", "4b", 0.25, 0.3045, 0.6156], ["N", "8c", 0.0397, 0.4021, 0.5671], ["N", "8c", 0.172, 0.1164, 0.1024], ["H", "4a", 0, 0, 0.2984], ["H", "8c", 0.0651, 0.3975, 0.014], ["H", "8c", 0.1128, 0.1828, 0.5263], ["H", "8c", 0.1461, 0.2277, 0.863], ["H", "8c", 0.1892, 0.0163, 0.3546], ["S", "4b", 0.25, -0.0078, 0.6972]], "relaxed_in": "r²SCAN+rVV10", "starting_structure": "a measured one from the Crystallography Open Database"}, "values": {"filled_shells": {"Cu 3d": {"electrons_per_atom": 9.6, "centre_eV": -1.16, "lower_mark_eV": -3.8, "upper_mark_eV": -0.3}, "C 2p": {"electrons_per_atom": 2.4, "centre_eV": -6.32, "lower_mark_eV": -9.7, "upper_mark_eV": -3.1}, "N 2p": {"electrons_per_atom": 3.4, "centre_eV": -5.19, "lower_mark_eV": -9.1, "upper_mark_eV": -2.4}, "H 1s": {"electrons_per_atom": 0.6, "centre_eV": -7.17, "lower_mark_eV": -9.9, "upper_mark_eV": -4.7}, "S 3p": {"electrons_per_atom": 4.4, "centre_eV": -3.46, "lower_mark_eV": -7.2, "upper_mark_eV": -0.5}}, "shares_within_0.3_eV_of_the_valence_band_top_percent": {"Cu 3d": 60, "S 3p": 17, "N 2p": 13, "C 2p": 4, "H 1s": 1, "the rest": 5}, "shares_within_0.3_eV_of_the_conduction_band_bottom_percent": {"C 2p": 54, "N 2p": 39, "Cu 3d": 4, "the rest": 3}, "shares_of_the_highest_filled_state_percent": {"Cu 3d": 56, "S 3p": 26, "N 2p": 10, "C 2p": 3, "the rest": 4}, "shares_of_the_lowest_empty_state_percent": {"C 2p": 50, "N 2p": 40, "Cu 3d": 7, "the rest": 3}}, "ground_state": {"method": "r²SCAN+rVV10", "program": "our DFT code", "energy_above_hull_meV_per_atom": 235, "magnetic_order": "none"}, "run_times": {"this_property": ["Our DFT code, r²SCAN+rVV10 single point with density of states (62 atoms, 75 k-points, 300-point k-mesh for the density of states): 3.4 min on 16 vCPUs (AMD EPYC)."]}}